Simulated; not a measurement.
{"series": "Monolayers with O on the site of an anion beside O on the site of an anion in the same plane of atoms", "what_changes": "the host", "about": "These values are gathered from the members' own records, and the series may have further members that aren't given here. A pair of members is compared in the methods that have both. The methods disagree on it if two put it in opposite orders, each by more than any stated margin, and it's otherwise too close to tell if one is within that margin. Signs are counted likewise. A percentage is null where the mean size is within the margin. Agreement between methods doesn't show that they're right.", "quantities": [{"quantity": "the neutral defect's formation energy, with every element from its own phase, in eV", "methods_and_checks": ["Plane-wave DFT, of single defects or pairs in free-standing monolayers, in cells of 72 to 252 sites at Γ, with no spin–orbit coupling. Each charge's lowest shape and spin was searched for, and charged cells are corrected to a lone defect. HSE06, r²SCAN+rVV10 and rev-vdW-DF2 are relaxed on their own lattices. The screened hybrid, whose exact exchange follows the sheet's screening, is a single point on HSE06's structure. X_Y is X on a site of Y, v a vacancy, ad an adatom and i an interstitial. The levels missed their lab check, by about 15% of the gap against 12 that were measured on substrates, and ordered those no better than chance. HSE06's type of doping was right in 24 of 26 cases. No formation energy was checked against a measurement."], "members": [{"member": "O_S–O_S in MoS₂", "HSE06": -2.0, "r²SCAN+rVV10": -2.66, "rev-vdW-DF2": -2.71}, {"member": "O_Se–O_Se in WSe₂", "HSE06": -2.67, "r²SCAN+rVV10": -3.46, "rev-vdW-DF2": -3.62}, {"member": "O_Se–O_Se in MoSe₂", "HSE06": -2.23, "r²SCAN+rVV10": -3.03, "rev-vdW-DF2": -3.22}, {"member": "O_Te–O_Te in MoTe₂", "HSE06": -2.65, "r²SCAN+rVV10": -3.55, "rev-vdW-DF2": -3.77}, {"member": "O_Se–O_Se in InSe", "HSE06": -1.26, "r²SCAN+rVV10": -2.06, "rev-vdW-DF2": -2.23}, {"member": "O_S–O_S in HfS₂", "HSE06": -4.58, "r²SCAN+rVV10": -5.03, "rev-vdW-DF2": -5.1}, {"member": "O_Se–O_Se in PtSe₂", "note": "The defect overlaps its images, so this value depends on the cell's size. In r²SCAN+rVV10 it moves by +0.13 eV from Γ to the zone's boundary.", "HSE06": 1.66, "r²SCAN+rVV10": 0.73, "rev-vdW-DF2": 0.45}, {"member": "O_S–O_S in SnS₂", "HSE06": -2.45, "r²SCAN+rVV10": -2.96, "rev-vdW-DF2": -2.92}], "agreement": {"margin": 0.1, "all methods": {"on_each_member's_sign": {"agree": 8, "disagree": 0}, "on_each_pair's_order": {"agree": 26, "disagree": 1, "too_close_to_tell": 1}}, "r²SCAN+rVV10 against HSE06": {"on_each_member's_sign": {"agree": 8, "disagree": 0}, "on_each_pair's_order": {"agree": 26, "disagree": 0, "too_close_to_tell": 2}, "mean_difference": -0.73, "mean_absolute_difference_as_percent_of_the_mean_size": 29.9, "mean_absolute_difference_in_changes_between_members_as_percent_of_their_mean_size": 10.9}, "rev-vdW-DF2 against HSE06": {"on_each_member's_sign": {"agree": 8, "disagree": 0}, "on_each_pair's_order": {"agree": 26, "disagree": 1, "too_close_to_tell": 1}, "mean_difference": -0.867, "mean_absolute_difference_as_percent_of_the_mean_size": 35.6, "mean_absolute_difference_in_changes_between_members_as_percent_of_their_mean_size": 17.1}}}, {"quantity": "the (+1/0) level, in eV above the middle of each method's own gap", "methods_and_checks": ["Plane-wave DFT, of single defects or pairs in free-standing monolayers, in cells of 72 to 252 sites at Γ, with no spin–orbit coupling. Each charge's lowest shape and spin was searched for, and charged cells are corrected to a lone defect. HSE06, r²SCAN+rVV10 and rev-vdW-DF2 are relaxed on their own lattices. The screened hybrid, whose exact exchange follows the sheet's screening, is a single point on HSE06's structure. X_Y is X on a site of Y, v a vacancy, ad an adatom and i an interstitial. The levels missed their lab check, by about 15% of the gap against 12 that were measured on substrates, and ordered those no better than chance. HSE06's type of doping was right in 24 of 26 cases. No formation energy was checked against a measurement."], "members": [{"member": "O_S–O_S in MoS₂", "note": "HSE06's gap is 2.22 eV. The defect overlaps its images, so this value depends on the cell's size.", "HSE06": -1.32, "screened hybrid": -1.26}, {"member": "O_Se–O_Se in WSe₂", "note": "No such level was found in or near the gap."}, {"member": "O_Se–O_Se in MoSe₂", "note": "HSE06's gap is 1.98 eV.", "HSE06": -1.29, "screened hybrid": -1.24}, {"member": "O_Te–O_Te in MoTe₂", "note": "HSE06's gap is 1.57 eV.", "HSE06": -0.93, "screened hybrid": -0.9, "r²SCAN+rVV10": -0.85}, {"member": "O_Se–O_Se in InSe", "note": "No such level was found in or near the gap."}, {"member": "O_S–O_S in HfS₂", "note": "No such level was found in or near the gap."}, {"member": "O_Se–O_Se in PtSe₂", "note": "No such level was found in or near the gap."}, {"member": "O_S–O_S in SnS₂", "note": "No such level was found in or near the gap."}], "agreement": {"margin": 0.1, "all methods": {"on_each_member's_sign": {"agree": 3, "disagree": 0}, "on_each_pair's_order": {"agree": 2, "disagree": 0, "too_close_to_tell": 1}}, "screened hybrid against HSE06": {"on_each_member's_sign": {"agree": 3, "disagree": 0}, "on_each_pair's_order": {"agree": 2, "disagree": 0, "too_close_to_tell": 1}, "mean_difference": 0.0467, "mean_absolute_difference_as_percent_of_the_mean_size": 4.0, "mean_absolute_difference_in_changes_between_members_as_percent_of_their_mean_size": 7.7}}}, {"quantity": "the (0/-1) level, in eV above the middle of each method's own gap", "methods_and_checks": ["Plane-wave DFT, of single defects or pairs in free-standing monolayers, in cells of 72 to 252 sites at Γ, with no spin–orbit coupling. Each charge's lowest shape and spin was searched for, and charged cells are corrected to a lone defect. HSE06, r²SCAN+rVV10 and rev-vdW-DF2 are relaxed on their own lattices. The screened hybrid, whose exact exchange follows the sheet's screening, is a single point on HSE06's structure. X_Y is X on a site of Y, v a vacancy, ad an adatom and i an interstitial. The levels missed their lab check, by about 15% of the gap against 12 that were measured on substrates, and ordered those no better than chance. HSE06's type of doping was right in 24 of 26 cases. No formation energy was checked against a measurement."], "members": [{"member": "O_S–O_S in MoS₂", "note": "No such level was found in or near the gap."}, {"member": "O_Se–O_Se in WSe₂", "note": "No such level was found in or near the gap."}, {"member": "O_Se–O_Se in MoSe₂", "note": "No such level was found in or near the gap."}, {"member": "O_Te–O_Te in MoTe₂", "note": "HSE06's gap is 1.57 eV.", "HSE06": 0.56, "screened hybrid": 0.69, "r²SCAN+rVV10": 0.66}, {"member": "O_Se–O_Se in InSe", "note": "No such level was found in or near the gap."}, {"member": "O_S–O_S in HfS₂", "note": "No such level was found in or near the gap."}, {"member": "O_Se–O_Se in PtSe₂", "note": "HSE06's gap is 1.98 eV.", "HSE06": 1.02, "screened hybrid": 1.05, "r²SCAN+rVV10": 1.03}, {"member": "O_S–O_S in SnS₂", "note": "No such level was found in or near the gap."}], "agreement": {"margin": 0.1, "all methods": {"on_each_member's_sign": {"agree": 2, "disagree": 0}, "on_each_pair's_order": {"agree": 1, "disagree": 0}}, "screened hybrid against HSE06": {"on_each_member's_sign": {"agree": 2, "disagree": 0}, "on_each_pair's_order": {"agree": 1, "disagree": 0}, "mean_difference": 0.08, "mean_absolute_difference_as_percent_of_the_mean_size": 10.1, "mean_absolute_difference_in_changes_between_members_as_percent_of_their_mean_size": 21.7}, "r²SCAN+rVV10 against HSE06": {"on_each_member's_sign": {"agree": 2, "disagree": 0}, "on_each_pair's_order": {"agree": 1, "disagree": 0}, "mean_difference": 0.055, "mean_absolute_difference_as_percent_of_the_mean_size": 7.0, "mean_absolute_difference_in_changes_between_members_as_percent_of_their_mean_size": 19.6}}}]}